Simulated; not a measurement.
{"formula": "Sb2Te3", "space_group": "R-3m", "property": "the electronic and static permittivities, Born charges and optical vibrations at Γ", "method": {"name": "the dielectric response, starting from the crystal as relaxed in r²SCAN+D3", "program": "our DFT code", "run_in": "r²SCAN+D3", "as_run": ["Our DFT code calculated the response to a field and the vibrations at Γ by perturbation theory in r²SCAN+D3, for the relaxed crystal. The k-mesh may be coarse for the vibrations. It wasn't refined further, since a small error in their forces would change the static permittivity by under 4%."], "by_quantity": ["birefringence: r²SCAN+D3, of the electrons alone, at long wavelengths; in size", "refractive index: r²SCAN+D3, of the electrons alone, at long wavelengths"], "in_general": "Perturbation theory gives the electronic permittivity and, except in most magnets, the Born charges. Where it can't take the ground state's functional, another stands in. Harmonic vibrations give the ions' part. Against measurements, r²SCAN's electronic permittivity was typically 5% off (HSE06's 2%), at worst 31% high or 66% low, and the top frequency 3%. Across 120 crystals, r²SCAN's static permittivity was typically 4% off below 20, and 21% above. Our DFT code gives the electrons' response and force constants. A repeat uses VASP. Our own scripts take slopes where runs give only forces or Berry phases, impose symmetry and sum rules, find the modes, and apply Gonze and Lee's formulas.", "caveats": ["In our tests r²SCAN's ε∞ was 7% above measurement in GaAs, but 29% in Cu₂O, whose band edge has d states."]}, "caution": "Some of these results are doubtful; see the notes after them.", "values": {"electronic_permittivity": 38.26, "static_permittivity": 157.0, "refractive_index": 6.186, "birefringence": 1.636, "lowest_optical_vibration_at_Γ_in_cm⁻¹": 47, "highest_vibration_at_Γ_without_the_longitudinal_shift_in_cm⁻¹": 174, "highest_vibration_at_Γ_with_the_longitudinal_shift_in_cm⁻¹": 174}, "structure": {"cell": {"a": 4.28, "c": 30.973}, "sites": [["Sb", "6c", 0, 0, 0.3971], ["Te", "3a", 0, 0, 0], ["Te", "6c", 0, 0, 0.2149]], "relaxed_in": "r²SCAN+D3", "starting_structure": "a measured one from the Crystallography Open Database"}, "notes_on_the_results": {"notes": ["Our DFT code calculated the response to a field and the vibrations at Γ by perturbation theory in r²SCAN+D3, for the relaxed crystal. The k-mesh may be coarse for the vibrations. It wasn't refined further, since a small error in their forces would change the static permittivity by under 4%.", "Electronic permittivity ε∞, with the ions held: 44.66 in the plane of a and b and 25.47 along c, with a mean of 38.26. Well below the gap and above the vibrations, the mean gives a refractive index of 6.186, and the birefringence is 1.636, with the lower index for a field along c. In r²SCAN+D3, whose gaps are usually too narrow, the least direct gap is only 0.31 eV, so the index and the figures that follow from it may be too large. In our tests r²SCAN's ε∞ was 7% above measurement in GaAs, but 29% in Cu₂O, whose band edge has d states.", "Born charges in e, as means over directions: Sb +7.16 (principal values +3.14, +9.16 and +9.16), Te1 −5.93 (principal values −6.71, −6.71 and −4.36), Te2 −4.19 (principal values −5.81, −5.81 and −0.96).", "Static permittivity, with the ions free and the cell held: 220 in the plane of a and b and 30.7 along c, with a mean of 157. Of the 119 that the ions add to the mean, 117 comes from the vibration at 62 cm⁻¹ (kinetic energy 61% Sb and 39% Te). The polar vibrations' mean frequency, weighted by what each adds and taken over inverse squares, is 63 cm⁻¹.", "Optical vibrations at Γ, without the longitudinal shift, in cm⁻¹: 47 (×2), 62* (×2), 70, 103* (×2), 113*, 114 (×2), 156*, 174. Those marked * are infrared-active. The lowest one's kinetic energy is 58% Sb and 42% Te, and the highest one's 64% Sb and 36% Te. With the field that a long polar wave brings, the polar vibrations reach 165 cm⁻¹ at most, so the highest frequency is still the 174 of one that isn't polar."], "on_the_method": {"caveats": ["In r²SCAN+D3, whose gaps are usually too narrow, the least direct gap is only 0.31 eV, so the index and the figures that follow from it may be too large."]}}, "run_times": {"this_calculation": ["Our DFT code, r²SCAN+D3 DFPT Γ-point phonons, permittivity and Born charges with their ground state (5 atoms, 338 k-points, 9,216-point k-mesh for the field's response in a reduced basis): 38 min on 32 vCPUs (AMD EPYC).", "Our DFT code, r²SCAN+D3 DFPT permittivity and Born charges with their ground state (5 atoms, 968 k-points, 9,216-point k-mesh for the field's response in a reduced basis): 66 min on 32 vCPUs (AMD EPYC).", "Together these used 55 vCPU-hours."]}}